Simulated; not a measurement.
{"formula": "Cs2LiMo3F12", "space_group": "R-3m", "property": "refractive index and optical absorption", "method": {"name": "r²SCAN+U by independent particles, moved to HSE06's gap, without excitons, local fields, phonons or spin–orbit coupling", "program": "dft", "known_error": "We have no test on magnets, and in our tests on 54 other crystals with direct gaps over 1.2 eV, it missed the refractive index measured below the gap by 3% on average."}, "notes": ["In a magnet one shift for all transitions is crude, and those within an ion's own shell, which colour many such crystals, are missing.", "The onsets share the error of HSE06's gap. In our one test on a magnet of a 4d or 5d metal HSE06's gap was about 2 eV wider than the measured one, and in 44 magnetic insulators of 3d metals it missed by 0.7 eV on average.", "The remaining notes are on the crystal's structure and ground state.", "The gap in r²SCAN+U may be too narrow, but a U on Mo or W can also open a gap in a crystal that is really a metal.", "r²SCAN+U can choose the wrong magnetic order, or give one to a crystal that really has none."], "caution": "The crystal's structure or ground state is in some doubt; see the notes after the results.", "values": {"refractive_index_at_long_wavelengths": 1.56, "electronic_permittivity": 2.43, "refractive_index_at_589_nm": 1.57, "refractive_index_at_589_nm_by_polarisation": {"across c": 1.56, "along c": 1.6}, "birefringence_at_long_wavelengths": 0.036, "birefringence_at_589_nm": 0.037, "abbe_number": 53, "onset_of_direct_absorption_at_1_per_μm_eV": 4.4, "onset_above_band_gap_eV": 0.89, "onset_of_direct_absorption_at_10_per_μm_eV": 7.51, "direct_absorption_at_589_nm_per_μm": 0, "efficiency_of_an_ideal_solar_cell_0.5_μm_thick_by_direct_absorption_percent": 0.0}, "structure": {"cell": {"a": 7.594, "c": 18.518}, "sites": [["Cs", "6c", 0, 0, 0.3604], ["Li", "3a", 0, 0, 0], ["Mo", "9d", 0.5, 0, 0.5], ["F", "18h", 0.1293, 0.8707, 0.939], ["F", "18h", 0.1337, 0.8663, 0.1957]], "relaxed_in": "r²SCAN+U (U = 2.7 eV on Mo)", "starting_structure": "a calculated one from the Alexandria database"}, "ground_state": {"method": "r²SCAN+U", "program": "dft", "energy_above_hull_meV_per_atom": 10, "magnetic_order": "ferromagnetic", "kind_of_order_is_decided_in_this_method": false}, "notes_on_the_results": {"notes": ["Every transition is moved up by 0.11 eV, which makes the least direct gap 3.96 eV, as in HSE06. The band gap in HSE06 is 3.52 eV, and without a phonon or the flip of a spin nothing is absorbed between the two.", "The transition across r²SCAN+U's least direct gap, at Γ, is forbidden or nearly so: its Kane energy 2|p|²/m is under 0.01 eV. The first transition at that point whose mean Kane energy is 1 eV or more lies 3.05 eV higher.", "Direct absorption that is under 1 per μm, but can still matter in a thick piece, begins at the least direct gap of 3.96 eV.", "Some polarisation reaches 1 per μm at 4.29 eV, and at 5.89 eV all of them do, a spread of 1.61 eV. By axis, it is first reached at 4.29 eV across c and 5.89 eV along c. In between, the strongest absorption falls back to 1.6 per μm, at 4.79 eV.", "Up to 11 eV, the mean ε₂, smoothed by 0.1 eV, has peaks of 0.21 at 5.1 eV, 1.2 at 7.9 eV and 3.1 at 9.9 eV.", "The remaining notes are on the crystal's structure and ground state.", "The magnetic order is undecided, since the lowest states are too close to rank with confidence."]}, "run_times": {"this_property": ["HSE06 single point with band energies (18 atoms, 16 k-points, bands at 2 k-points, spin-polarised): 40 s on 16 vCPUs (Intel Xeon).", "PBEsol+U single point (18 atoms, 2×2×2 k-mesh, spin-polarised): 10 s on 4 vCPUs (Intel Xeon).", "HSE06 single point (18 atoms, 16 k-points, spin-polarised): 31 s on 16 vCPUs (Intel Xeon).", "r²SCAN+U single point with independent-particle optics (18 atoms, 128 k-points, 156 bands, k·p interpolation between the k-points, spin-polarised): 54 s on 16 vCPUs (Intel Xeon).", "r²SCAN+U single point with independent-particle optics (18 atoms, 128 k-points, 1 k-point for the optics, 50 empty bands, spin-polarised): 26 s on 16 vCPUs (Intel Xeon).", "Together these used 41 vCPU-minutes."]}}